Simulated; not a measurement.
{"film": "Rh", "face": "Rh(111)", "precursor": "Rh(acac)3", "co_reactants": ["CH3CH(CH3)OH"], "abbreviations": {"Hacac": "acetylacetone (enol), C5H8O2", "acac": "acetylacetonate, C5H7O2"}, "about": "A calculated cycle of thermal atomic layer deposition (ALD), in growth on one face of the film itself, so it says nothing of nucleation on another material. Its values are calculated, and use a measurement only where they say so. The precursor and the process may never have been tried, and volatility wasn't calculated. * marks an adsorbed species, (g) a gas and (s) a solid. Formulas show which atoms are joined, and no multiple bonds.", "caveat": "In rev-vdW-DF2's tests of this slab with Cl, CO and an adatom, a finer k-mesh than the energies' moved an energy of adsorption by up to 0.01 eV (0.6%), a wider cell (where the site was the same) by 0.04 eV (2.1%), and more held layers by 0.06 eV (3.0%), where the percentages are of those energies' mean size. The clean slab has no moment in rev-vdW-DF2, but r²SCAN+rVV10 has a magnetic state that is 3 meV an atom lower, which isn't used.", "series": ["Thermal ALD on Rh(111) with CH3CH(CH3)OH, in which the metal's precursor changes", "Thermal ALD on Rh(111) from Rh(acac)3, in which the co-reactant changes", "Thermal ALD from Rh(acac)3 and CH3CH(CH3)OH, in which the film or its face changes"], "conditions": "Rh(acac)3 at 10 Pa for 2 s, then CH3CH(CH3)OH at 100 Pa for 10 s, each followed by 5 s in vacuum.", "method": {"slab": "The slab was cut from the crystal at rev-vdW-DF2's lattice (a = 3.811 Å), and is 6.6 Å thick, with its lowest 50% of atoms held.", "dft": "Plane-wave PAW DFT in our DFT code. Each adsorbed fragment and each step was calculated alone on a slab about 11 to 14 Å wide. Learned potentials proposed poses and paths, and rev-vdW-DF2 gave the structures and the adsorbates' harmonic vibrations. r²SCAN+rVV10, optB88-vdW and RPBE are single points on those. optB88-vdW is close kin to rev-vdW-DF2, so their agreement shows little. RPBE has no dispersion, and can leave a molecule unbound on those structures, which acts as a false barrier to its landing, so its kinetics means little for bulky precursors. r²SCAN+rVV10 would make this slab a magnet, so for states with a moment it ran without spin, and rev-vdW-DF2's change with spin was added. ", "network": "The steps were listed by rule: the loss of each ligand, the scissions of small fragments, chosen transfers of H and of ligands, and the ways to volatile products. A step outside that list may be faster. A metal complex or silane that any of our cycles doses is taken only in the pose in which it lands, even where a step makes it on the face. Some have a form that is lower by 0.2 to about 2 eV, so such a step can be far too slow. A larger ligand breaks down only by the one or two routes that a rough search with the learned potential PET-MAD found easiest, and takes H in one order. That choice matters: for one Ru precursor, adding other cycles' carbon fragments cut the growth 7 to 600 times, and the precursor's own deposition thousands of times.", "rates": "Harmonic transition-state theory, on the adsorbates' own modes less a saddle's lowest, with those under 50 cm⁻¹ raised to that, and ideal gases with their full entropy. There's no tunnelling, and equivalent paths count once. Diffusion and a molecule's landing in its adsorbed state are assumed to have no barrier. An atom joins or leaves a solid, with no barrier, as a bare adatom. On a flat face a lone one usually lies well above the solid, so the last ligand may leave more easily at a real step or island. A metal atom can also do so with one of the face's O, as at a kink, and in a further run with one halogen. Either can give etching, which may or may not be real. Where DFT's layers of a compound film's own elements, or of Al or Zn, gather into islands, atoms also pass straight between those and the solids, which can speed etching as well as growth, though a step's values are a lone adatom's. Other atoms first have to leave theirs.", "simulation": "Our own mean-field rate equations, with 15 sites a nm² and nothing fitted to measurements, ran from the clean face for up to 100 cycles. Residues can go on building up for thousands, so even a growth that isn't marked as still changing may later fall, or stop. By-products never return, one with a metal, Si or B but no C or H leaves no faster than its vapour pressure in that functional allows (where it isn't also a reactant, and the calculated solids and 100 Pa of O2 can make it up; RPBE's is often many powers of ten above the others', and can give false etching), and the face keeps its structure. In a cycle, residues stay on top and block the face, and a solid that their chemical potentials favour is only noted. The precursor was also run by itself, on the steps that all its cycles on this face share, and once more with its metal's carbides, nitrides, oxides and phosphides free to grow and one atomic layer of the film within reach. Any carbon of its own can also become graphite, with no barrier, in a third such run, and in no other. In those three its own O, and its N except on a nitride, are crowded as its other fragments are. No other solid has a surface of its own, so the model can miss the growth of an oxide that ends a real window. The cycles ended sooner only where they repeated exactly, or were very slow to integrate. Any others are marked as still changing if their deposit varied by over 5% plus 0.005 atoms a nm² in the last 30, unless they swing. A swing's mean can depend on the time steps. Bare foreign adatoms that are under 1e-20 a site name no solid, unless the face also holds islands of them, or bare carbon chains.", "crowding": "A fragment's binding weakens as in DFT's layers of it, or of one with the same two or more atoms other than H, and steeply beyond the densest, which a small cell can make too sharp for a large ligand. Any other, and NH3, is raised by the layer's spreading pressure times its van der Waals footprint, and if it's volatile by at most its binding. Any attraction in DFT's layers is left out, unless single atoms gather into islands. A gas with a calculated vapour pressure counts as volatile above 1e-4 Pa, a sharp switch that can itself start or stop the growth. Only this cycle's own layers lend their curves, so another cycle on this face may crowd the same fragment differently. A molecule that may lie on top of the layer takes almost no room, so one that evaporates slowly can pile up past a layer. A metal complex's saddle is raised as its reactants are, and any other by the mean of its two sides. There are no hydrogen bonds between unlike species, so NH3 and H2O are hindered too much. In 5678 of our rev-vdW-DF2 calculations of a fragment or a saddle in a layer of another, made after this rule was chosen, the mean rise was 0.52 eV, and 0.80 eV by this rule, whose mean error was 0.50 eV (77% of the rises' mean size). 40% of those layers were of O, CO, Cl or F, and 75% on pure metals. A full layer can jam, since a step's products need their whole size in it, which can give a false lack of growth. Growth can be very sensitive to those sizes: making one residue 7% smaller cut one cycle's a hundredfold, and giving fragments that differ only in H their own sizes, in place of one, moved some onsets by over 200 K, in several functionals alike. The model also assumes that H crowds only H, that bare metal atoms crowd only each other, that a co-reactant's own O, N, halogen, Si, B, Al or Zn species crowd only each other (but for O beside a halide or oxide precursor), and that all the rest crowd each other. In DFT's layers those groups do crowd each other. The assumption stands in for a real layer's defects and for reactions on top of it, so the groups' amounts can add up to more than a real face holds. One further run has a single group. Where a layer was calculated in two cells, and its lone fragment binds more strongly in the wider one than in the narrower, that gain is left out, as is any smaller repulsion."}, "checks_against_measurements": ["This model missed our pass mark against published processes (70% of each outcome right, and temperatures within 50 K, better than guessing their median and 75% in order). So did an earlier version, whose cases guided its changes. It ran at its own doses, on flat faces, and is fitted to no case, but wasn't built blind to any. Growth counted, self-limited or not, at any temperature that the paper tried, unless one foreign solid stayed favoured. The figures are rev-vdW-DF2's. Its new cases are too few for a pass. Of 6 processes that grew the metal, it grew it in 3, but all of those are just old cases with one more dose. In 6 that grew an oxide or a nitride, it grew no metal, but nothing else either. For 7 precursors, its temperatures of decomposition were a mean 219 K from the published ones (42% of the absolute temperature; +162 K with its sign), or 120 K (23%; +40 K) if their carbon can become graphite, against 85 K for guessing their median. Many of the published ones are only upper bounds, and one is disputed. On the old cases, which are no test of the changes, it grew the metal in 19 of the 24 that did (RPBE in 4, and rev-vdW-DF2 in 2 if every adsorbate crowds every other), and wrongly in 3 of the 11 that didn't. It was off by 78 K (16%; +58 K) in 18 lowest reported temperatures of growth, against 47 K for guessing, and by 267 K (50%; +255 K) in 8 of decomposition, or 126 K (24%; +37 K) with graphite, against 86 K. Temperatures outside 50 to 650 °C count as those ends, and without graphite 9 of the 15 precursors didn't decompose below 650 °C. Most of the processes that grew the metal burn the ligands of Ru, Rh or Ir, and none confirms the model's growth from a chloride, or of a silicide or an aluminide.", "Against the tabulated enthalpies of 26 whole reactions of 12 precursors (halides, carbonyls and RuO₄), for each molecule of precursor, the mean absolute error was 1.57 eV (47% of the mean size) in rev-vdW-DF2, 1.59 (47%) in r²SCAN+rVV10, 1.94 (57%) in optB88-vdW and 1.76 (52%) in RPBE. Every one was too far uphill in every method, so the methods' spread doesn't show this error. VASP repeated three of them in all but RPBE, and was a further 0.05 to 0.36 eV uphill (2% to 13% of the error). In rev-vdW-DF2, 93 differences between them of over 0.3 eV (5.1 on average) were 15% off, and 95% had the right sign. So rev-vdW-DF2 missed our pass mark (0.5 eV and 15%). For 3 that burn two precursors' ligands, the mean absolute error was 5.53 eV (8.9% of the mean size) in rev-vdW-DF2, 4.46 (7.1%) in r²SCAN+rVV10, 5.67 (9.1%) in optB88-vdW and 4.88 (7.8%) in RPBE. So rev-vdW-DF2 missed our pass mark (the same).", "Against 15 barriers of small molecules on Ru, Rh, Ir and NiAl, derived from measurements (three are those of functionals that match molecular beams, one of them RPBE), the mean absolute error was 0.41 eV (46% of the mean size) in rev-vdW-DF2, 0.50 (55%) in r²SCAN+rVV10, 0.35 (39%) in optB88-vdW and 0.16 (18%) in RPBE. On average rev-vdW-DF2 put the 7 from the gas 0.56 eV (77%) too low, the 5 splittings on the surface 0.29 eV (31%) too low and the 3 recombinations 0.28 eV (22%) too high. In rev-vdW-DF2, 29 differences between them of over 0.2 eV (0.87 on average) were 58% off, and 86% had the right sign. So rev-vdW-DF2 missed our pass mark (0.2 eV and 25%, with differences under 50% off and 85% right in sign). RPBE met it. Trends between faces are barely tested. No measured case had a halogen, a precursor or a large ligand, or was on Mo or a silicide.", "Against 9 binding energies of H, O and small molecules on Ru, Rh and Ir, derived from measurements, the mean absolute error was 0.33 eV (29% of the mean size) in rev-vdW-DF2, 0.49 (43%) in r²SCAN+rVV10, 0.33 (29%) in optB88-vdW and 0.29 (25%) in RPBE. In rev-vdW-DF2, all of them were too strong. RPBE's error is mostly that of NH₃ and two alkanes, which it binds too weakly or not at all. In rev-vdW-DF2, 7 differences between them of over 0.2 eV (0.61 on average) were 25% off, and 100% had the right sign. So rev-vdW-DF2 missed our pass mark (0.2 eV and 25%, with differences under 50% off and 85% right in sign). Trends between faces are barely tested. No measured case had a halogen, a precursor or a large ligand, or was on Mo or a compound."], "this_network": {"fragments": 62, "steps": {"with a saddle": 89, "with an estimated top": 3}, "layers": 11}, "how_steps_are_given": "Each functional's list is the reaction energy and the barrier (electronic, in eV), and log10 of the rate constant per second at 200, 300 and 400 °C. All are for the bare face, and count from reactants that lie apart, so crowding changes them. A rate is the constant times each reactant's coverage, and a landing's is for one site at its dose's pressure. The bonds and the prefactor are rev-vdW-DF2's, and the prefactor goes with the electronic barrier at 300 °C. The lists of fastest steps rank only scissions, chosen transfers and desorption, and not additions or most other reverse steps, which may be faster.", "cycle": {"simulation": "rev-vdW-DF2's at 400 °C", "outcome": "no growth of Rh, with solid C favoured", "route": "A closed route for one unit of film, which doesn't run at any useful rate. It's pieced together from the commonest steps in any of that simulation's cycles, with a preference for taking up a co-reactant and for ordinary by-products.", "net": {"reaction": "Rh(acac)3(g) + 7/2 CH3CH(CH3)OH(g) → Rh(s) + Hacac(g) + 7/2 CH3C(CH3)O(g) + 4 CH3CHO(g) + C2H4(g)", "electronic energy, and free energy at 200, 300 and 400 °C with each gas at 1 bar, in eV": {"rev-vdW-DF2": [3.7, -1.49, -2.43, -3.37], "r²SCAN+rVV10": [4.48, -0.71, -1.65, -2.59], "optB88-vdW": [3.78, -1.41, -2.35, -3.29], "RPBE": [1.77, -3.42, -4.37, -5.3]}, "agreement": "The functionals agree on the sign at 300 °C, where they differ by up to 2.72 eV, or 101% of its mean size.", "by_other_methods": {"about": "Enthalpy at 298 K, partly from measurement. The gases and the solid's free atoms are in each method, in Gaussians, with rev-vdW-DF2's vibrations. The atoms condense by their elements' measured enthalpies of sublimation (CRC Handbook, 2000), and a compound forms from its elements in rev-vdW-DF2. It has no spin–orbit coupling, whose lowering of a heavy atom would put deposition further downhill. No rate or simulation uses it. Against the tabulated enthalpies of 12 reductions of gaseous halides and oxides by H₂, the mean absolute error was 0.46 eV (20% of the mean size) in ωB97M-V, 0.55 (23%) in ωB97M(2) and 0.35 (15%) in CCSD(T). So ωB97M-V missed our pass mark (0.5 eV and 15%). On the 26 reactions by which the slabs' methods were checked, the mean absolute error was 0.72 eV (21% of the mean size) in ωB97M-V, 0.85 (25%) in ωB97M(2) and 0.32 (9.4%) in CCSD(T). On the 3 that burn ligands, the mean absolute error was 1.68 eV (2.7% of the mean size) in ωB97M-V, 1.68 (2.7%) in ωB97M(2) and 0.32 (2.1%) in CCSD(T) (on the 1 that gave a value). No scored case had Rh or Ir.", "enthalpy_at_25_°C_eV": {"ωB97M-V": 2.6, "ωB97M(2)": 3.1}}}, "doses": [{"dose": "Rh(acac)3", "sum": "Rh(acac)3(g) + 7 CHC* → Rh(s) + Hacac(g) + 4 CH3CHO(g) + C2H4(g) + 7 C2*", "steps": [{"step": "Rh(acac)3(g) → Rh(acac)3*", "rev-vdW-DF2": [-2.44, 0.0, 3.6, 3.6, 3.5], "r²SCAN+rVV10": [-3.27, 0.0, 3.6, 3.6, 3.5], "optB88-vdW": [-2.52, 0.0, 3.6, 3.6, 3.5], "RPBE": [1.55, 1.55, -21.9, -19.1, -17.1]}, {"step": "Rh(acac)3* → Rh(CH3C(O)CHC(CH2)O)(acac)2* + H*", "rev-vdW-DF2": [-1.2, 0.39, 10.1, 10.6, 10.9], "r²SCAN+rVV10": [-1.55, 0.33, 10.7, 11.1, 11.4], "optB88-vdW": [-1.04, 0.5, 8.9, 9.6, 10.1], "RPBE": [0.23, 0.5, 8.9, 9.6, 10.1], "bonds_at_the_saddle": "C–H 1.39 Å", "log10_prefactor": 14.0}, {"step": "Rh(CH3C(O)CHC(CH2)O)(acac)2* → Rh(acac)2* + CH3C(O)CHC(CH2)O*", "rev-vdW-DF2": [-0.39, 0.96, 4.5, 6.2, 7.5], "r²SCAN+rVV10": [-0.4, 1.09, 3.1, 5.1, 6.5], "optB88-vdW": [-0.33, 0.92, 5.0, 6.6, 7.8], "RPBE": [-0.82, 0.56, 8.7, 9.8, 10.5], "bonds_at_the_saddle": "Rh–O 2.72 Å", "log10_prefactor": 14.7}, {"step": "Rh(acac)2* → Rh(CH3C(O)CHC(CH2)O)(acac)* + H*", "rev-vdW-DF2": [-0.42, 0.42, 10.5, 11.1, 11.5], "r²SCAN+rVV10": [-0.53, 0.39, 10.7, 11.3, 11.7], "optB88-vdW": [-0.36, 0.47, 9.9, 10.6, 11.1], "RPBE": [-0.28, 0.41, 10.6, 11.2, 11.6], "bonds_at_the_saddle": "C–H 1.41 Å", "log10_prefactor": 14.8}, {"step": "Rh(CH3C(O)CHC(CH2)O)(acac)* → Rh(acac)* + CH3C(O)CHC(CH2)O*", "note": "Its top is the highest of several saddles.", "rev-vdW-DF2": [0.93, 1.29, 0.2, 2.7, 4.3], "r²SCAN+rVV10": [1.1, 1.36, -0.5, 2.1, 3.8], "optB88-vdW": [0.89, 1.26, 0.6, 2.9, 4.6], "RPBE": [0.27, 1.07, 2.7, 4.7, 6.0], "bonds_at_the_saddle": "Rh–O 2.47 Å", "log10_prefactor": 14.0}, {"step": "CH3C(O)CHC(CH2)O* → CH2C(O)CHC(CH2)O* + H*", "times": "2", "rev-vdW-DF2": [-0.4, 0.26, 10.7, 10.9, 11.1], "r²SCAN+rVV10": [-0.52, 0.2, 11.3, 11.4, 11.6], "optB88-vdW": [-0.29, 0.39, 9.3, 9.8, 10.2], "RPBE": [-0.12, 0.52, 7.9, 8.7, 9.2], "bonds_at_the_saddle": "C–H 1.44 Å", "log10_prefactor": 13.2}, {"step": "CH2C(O)CHC(CH2)O* → CH2C(O)CHC(CH)O* + H*", "times": "2", "rev-vdW-DF2": [0.54, 1.13, 3.2, 5.1, 6.4], "r²SCAN+rVV10": [0.63, 1.24, 2.0, 4.1, 5.5], "optB88-vdW": [0.62, 1.2, 2.4, 4.4, 5.8], "RPBE": [0.38, 0.99, 4.7, 6.3, 7.4], "bonds_at_the_saddle": "C–H 1.58 Å", "log10_prefactor": 15.0}, {"step": "CH2C(O)CHC(CH)O* → CH2C(O)CHCO* + CH*", "times": "2", "rev-vdW-DF2": [-0.68, 0.52, 7.8, 8.7, 9.4], "r²SCAN+rVV10": [-0.86, 0.52, 7.8, 8.7, 9.4], "optB88-vdW": [-0.59, 0.6, 7.0, 8.1, 8.8], "RPBE": [-0.45, 0.65, 6.4, 7.6, 8.4], "bonds_at_the_saddle": "C–C 1.82 Å", "log10_prefactor": 13.3}, {"step": "CH2C(O)CHCO* → CH2C(CH)O* + CO*", "times": "2", "rev-vdW-DF2": [-0.26, 0.82, 5.4, 6.9, 7.9], "r²SCAN+rVV10": [-0.28, 0.91, 4.4, 6.1, 7.3], "optB88-vdW": [-0.23, 0.81, 5.5, 7.0, 8.0], "RPBE": [-0.44, 0.6, 7.7, 8.8, 9.6], "bonds_at_the_saddle": "C–C 1.83 Å", "log10_prefactor": 14.1}, {"step": "CH2C(CH)O* → CH2C(C)O* + H*", "times": "2", "rev-vdW-DF2": [-0.1, 0.45, 10.3, 10.9, 11.4], "r²SCAN+rVV10": [-0.17, 0.56, 9.1, 10.0, 10.6], "optB88-vdW": [-0.02, 0.47, 10.1, 10.8, 11.3], "RPBE": [-0.04, 0.23, 12.6, 12.9, 13.1], "bonds_at_the_saddle": "C–H 1.55 Å", "log10_prefactor": 14.9}, {"step": "CH2C(C)O* → CH2CO* + C*", "times": "2", "rev-vdW-DF2": [-0.29, 0.55, 8.4, 9.3, 10.0], "r²SCAN+rVV10": [-0.39, 0.65, 7.3, 8.5, 9.3], "optB88-vdW": [-0.27, 0.54, 8.5, 9.4, 10.1], "RPBE": [-0.27, 0.39, 10.1, 10.8, 11.2], "bonds_at_the_saddle": "C–C 1.99 Å", "log10_prefactor": 14.2}, {"step": "CHC* → C2* + H*", "times": "6", "rev-vdW-DF2": [0.56, 1.32, 0.6, 2.9, 4.5], "r²SCAN+rVV10": [0.49, 1.31, 0.7, 2.9, 4.5], "optB88-vdW": [0.6, 1.36, 0.2, 2.6, 4.2], "RPBE": [0.59, 1.35, 0.3, 2.6, 4.2], "bonds_at_the_saddle": "C–H 1.63 Å", "log10_prefactor": 14.5}, {"step": "Rh(acac)* + H* → Rh* + Hacac*", "note": "Its top is the highest of several saddles.", "rev-vdW-DF2": [0.25, 1.12, 1.5, 3.5, 4.9], "r²SCAN+rVV10": [0.26, 1.26, 0.0, 2.3, 3.8], "optB88-vdW": [0.34, 1.16, 1.1, 3.1, 4.6], "RPBE": [0.57, 1.36, -1.1, 1.3, 3.0], "bonds_at_the_saddle": "Rh–O 2.03 Å, O–H 1.41 Å", "log10_prefactor": 13.3}, {"step": "Hacac* → Hacac(g)", "rev-vdW-DF2": [1.58, 1.58, 3.0, 5.9, 7.9], "r²SCAN+rVV10": [2.06, 2.06, -2.1, 1.7, 4.3], "optB88-vdW": [1.57, 1.57, 3.2, 6.0, 8.0], "RPBE": [-0.33, 0.0, 13.0, 13.1, 13.1], "log10_prefactor": 19.8}, {"step": "CHC* + H* → CH2C*", "rev-vdW-DF2": [-0.33, 0.87, 4.1, 5.7, 6.8], "r²SCAN+rVV10": [-0.25, 0.92, 3.5, 5.2, 6.4], "optB88-vdW": [-0.46, 0.87, 4.0, 5.7, 6.8], "RPBE": [-0.49, 0.85, 4.3, 5.9, 7.0], "bonds_at_the_saddle": "C–H 1.48 Å", "log10_prefactor": 13.3}, {"step": "CH2C* + H* → CH2CH*", "rev-vdW-DF2": [0.48, 0.61, 6.5, 7.7, 8.5], "r²SCAN+rVV10": [0.53, 0.65, 6.1, 7.3, 8.2], "optB88-vdW": [0.44, 0.61, 6.5, 7.7, 8.5], "RPBE": [0.45, 0.6, 6.6, 7.8, 8.6], "bonds_at_the_saddle": "C–H 1.48 Å", "log10_prefactor": 13.1}, {"step": "CH2CH* + H* → C2H4*", "rev-vdW-DF2": [0.07, 0.52, 7.1, 8.2, 8.9], "r²SCAN+rVV10": [0.17, 0.62, 6.1, 7.3, 8.2], "optB88-vdW": [-0.08, 0.48, 7.6, 8.6, 9.3], "RPBE": [-0.13, 0.49, 7.5, 8.5, 9.2], "bonds_at_the_saddle": "C–H 1.61 Å", "log10_prefactor": 12.8}, {"step": "C2H4* → C2H4(g)", "rev-vdW-DF2": [1.26, 1.26, 3.3, 5.4, 6.9], "r²SCAN+rVV10": [1.49, 1.49, 0.7, 3.3, 5.1], "optB88-vdW": [1.23, 1.23, 3.6, 5.7, 7.2], "RPBE": [0.51, 0.51, 11.2, 12.0, 12.5], "log10_prefactor": 16.5}, {"step": "CO* + CH* → CHCO*", "times": "2", "rev-vdW-DF2": [1.19, 1.43, -1.9, 0.8, 2.6], "r²SCAN+rVV10": [1.33, 1.53, -3.0, -0.2, 1.8], "optB88-vdW": [1.13, 1.45, -2.1, 0.6, 2.5], "RPBE": [1.11, 1.42, -1.8, 0.8, 2.7], "bonds_at_the_saddle": "C–C 1.59 Å", "log10_prefactor": 13.3}, {"step": "CHCO* + H* → CH2CO*", "times": "2", "rev-vdW-DF2": [0.17, 0.66, 5.8, 7.1, 8.0], "r²SCAN+rVV10": [0.14, 0.7, 5.4, 6.8, 7.7], "optB88-vdW": [0.12, 0.67, 5.8, 7.1, 8.0], "RPBE": [0.26, 0.65, 5.9, 7.2, 8.1], "bonds_at_the_saddle": "C–H 1.54 Å", "log10_prefactor": 13.0}, {"step": "CH2CO* + H* → CH3CO*", "times": "4", "rev-vdW-DF2": [-0.13, 0.59, 6.7, 7.9, 8.7], "r²SCAN+rVV10": [-0.04, 0.64, 6.2, 7.5, 8.3], "optB88-vdW": [-0.26, 0.61, 6.6, 7.8, 8.6], "RPBE": [-0.43, 0.57, 7.0, 8.1, 8.9], "bonds_at_the_saddle": "C–H 1.52 Å", "log10_prefactor": 13.1}, {"step": "CH3CO* + H* → CH3CHO*", "times": "4", "rev-vdW-DF2": [0.64, 2.6, 4.4, 5.6], "r²SCAN+rVV10": [0.7, 0.96, 1.8, 3.7, 5.0], "optB88-vdW": [0.59, 0.85, 3.0, 4.7, 5.9], "RPBE": [0.76, 0.9, 2.4, 4.2, 5.5], "bonds_at_the_saddle": "C–H 1.16 Å", "log10_prefactor": 12.2}, {"step": "CH3CHO* → CH3CHO(g)", "times": "4", "rev-vdW-DF2": [1.0, 1.0, 7.9, 9.6, 10.7], "r²SCAN+rVV10": [1.28, 1.28, 4.9, 7.1, 8.7], "optB88-vdW": [1.0, 1.0, 7.8, 9.5, 10.7], "RPBE": [-0.02, 0.0, 13.0, 13.1, 13.1], "log10_prefactor": 18.4}, {"step": "2 C* → C2*", "rev-vdW-DF2": [0.73, 1.74, -5.2, -2.0, 0.2], "r²SCAN+rVV10": [0.9, 1.87, -6.6, -3.1, -0.7], "optB88-vdW": [0.69, 1.71, -4.9, -1.7, 0.5], "RPBE": [0.64, 1.68, -4.6, -1.5, 0.7], "bonds_at_the_saddle": "C–C 2.29 Å", "log10_prefactor": 13.3}, {"step": "Rh* → Rh(s)", "reaction_energy_eV": {"rev-vdW-DF2": -1.55, "r²SCAN+rVV10": -1.62, "optB88-vdW": -1.47, "RPBE": -1.36}}]}, {"dose": "CH3CH(CH3)OH", "sum": "7/2 CH3CH(CH3)OH(g) + 7 C2* → 7/2 CH3C(CH3)O(g) + 7 CHC*", "steps": [{"step": "CH3CH(CH3)OH(g) → CH3CH(CH3)OH*", "times": "7/2", "rev-vdW-DF2": [-0.83, 0.0, 5.0, 5.0, 4.9], "r²SCAN+rVV10": [-1.03, 0.0, 5.0, 5.0, 4.9], "optB88-vdW": [-0.9, 0.0, 5.0, 5.0, 4.9], "RPBE": [0.06, 0.06, 0.3, 0.6, 0.8]}, {"step": "CH3CH(CH3)OH* → CH3CH(CH3)O* + H*", "times": "7/2", "rev-vdW-DF2": [-0.29, 0.79, 6.6, 7.7, 8.5], "r²SCAN+rVV10": [-0.42, 0.83, 6.2, 7.4, 8.2], "optB88-vdW": [-0.26, 0.84, 6.2, 7.3, 8.1], "RPBE": [0.01, 0.97, 4.8, 6.2, 7.2], "bonds_at_the_saddle": "O–H 1.54 Å", "log10_prefactor": 14.7}, {"step": "CH3CH(CH3)O* → CH3C(CH3)O* + H*", "times": "7/2", "rev-vdW-DF2": [-0.1, 0.6, 7.9, 8.8, 9.4], "r²SCAN+rVV10": [-0.17, 0.58, 8.1, 8.9, 9.5], "optB88-vdW": [-0.01, 0.69, 7.0, 8.0, 8.7], "RPBE": [0.15, 0.77, 6.2, 7.3, 8.2], "bonds_at_the_saddle": "C–H 1.54 Å", "log10_prefactor": 14.1}, {"step": "CH3C(CH3)O* → CH3C(CH3)O(g)", "times": "7/2", "rev-vdW-DF2": [0.91, 0.91, 9.1, 10.7, 11.8], "r²SCAN+rVV10": [1.21, 1.21, 5.9, 8.1, 9.6], "optB88-vdW": [0.93, 0.93, 8.9, 10.6, 11.7], "RPBE": [-0.37, 0.0, 13.0, 13.1, 13.1], "log10_prefactor": 18.7}, {"step": "C2* + H* → CHC*", "times": "7", "rev-vdW-DF2": [-0.56, 0.76, 5.5, 6.9, 7.9], "r²SCAN+rVV10": [-0.49, 0.82, 4.8, 6.4, 7.4], "optB88-vdW": [-0.6, 0.76, 5.5, 6.9, 7.9], "RPBE": [-0.59, 0.76, 5.5, 6.9, 7.9], "bonds_at_the_saddle": "C–H 1.63 Å", "log10_prefactor": 13.6}]}]}, "competing_reactions": {"fastest_steps_of_each_reactant_and_ligand": {"Rh(acac)3*": [{"step": "Rh(acac)3* → Rh(CH3C(O)CHC(CH2)O)(acac)2* + H*", "values": "as above"}, {"step": "Rh(acac)3* → Rh(acac)2* + acac*", "note": "Its top isn't a converged saddle, but is held where a learned potential's was.", "rev-vdW-DF2": [-1.3, 0.82, 5.0, 6.5, 7.5], "r²SCAN+rVV10": [-1.54, 0.94, 3.7, 5.4, 6.6], "optB88-vdW": [-1.12, 0.77, 5.5, 6.9, 7.9], "RPBE": [-0.33, 0.83, 4.8, 6.4, 7.4], "log10_prefactor": 13.7}, {"step": "Rh(acac)3* → Rh(acac)3(g)", "rev-vdW-DF2": [2.44, 2.44, -4.0, 0.6, 3.9], "r²SCAN+rVV10": [3.27, 3.27, -12.9, -6.7, -2.4], "optB88-vdW": [2.52, 2.52, -4.8, 0.0, 3.3], "RPBE": [-1.55, 0.0, 13.0, 13.1, 13.1], "log10_prefactor": 22.1}], "CH3CH(CH3)OH*": [{"step": "CH3CH(CH3)OH* → CH3CH(CH3)OH(g)", "rev-vdW-DF2": [0.83, 0.83, 8.3, 9.7, 10.6], "r²SCAN+rVV10": [1.03, 1.03, 6.1, 7.9, 9.1], "optB88-vdW": [0.9, 0.9, 7.6, 9.1, 10.1], "RPBE": [-0.06, 0.0, 13.0, 13.1, 13.1], "log10_prefactor": 17.0}, {"step": "CH3CH(CH3)OH* → CH3CH(CH3)O* + H*", "values": "as above"}, {"step": "CH3CH(CH3)OH* → CH3CH(CH2)OH* + H*", "rev-vdW-DF2": [0.0, 0.68, 6.4, 7.4, 8.1], "r²SCAN+rVV10": [-0.11, 0.63, 6.9, 7.8, 8.5], "optB88-vdW": [0.08, 0.78, 5.2, 6.4, 7.3], "RPBE": [0.27, 0.92, 3.8, 5.2, 6.3], "bonds_at_the_saddle": "C–H 1.49 Å", "log10_prefactor": 13.3}], "acac*": [{"step": "acac* → CH3C(O)CHC(CH2)O* + H*", "rev-vdW-DF2": [-0.29, 0.39, 10.5, 11.1, 11.4], "r²SCAN+rVV10": [-0.41, 0.32, 11.2, 11.6, 11.9], "optB88-vdW": [-0.25, 0.46, 9.8, 10.4, 10.9], "RPBE": [-0.26, 0.43, 10.1, 10.7, 11.2], "bonds_at_the_saddle": "C–H 1.42 Å", "log10_prefactor": 14.5}]}, "the_precursor_alone": {"about": "One dose and purge of the precursor on the clean face at 400 °C, in rev-vdW-DF2's simulation.", "gases_given_off_less_taken_up_per_nm2": {"H2(g)": 6.1, "CO(g)": 3.5, "Rh(acac)3(g)": -0.58}, "left_on_each_nm2": {"C*": 4.0, "C2*": 0.59}, "one_of_its_routes": "Rh(acac)3(g) → Rh(s) + 6 CO(g) + 21/2 H2(g) + 9 C*", "steps": [{"step": "Rh(acac)3(g) → Rh(acac)3*", "values": "as above"}, {"step": "Rh(acac)3* → Rh(CH3C(O)CHC(CH2)O)(acac)2* + H*", "values": "as above"}, {"step": "Rh(CH3C(O)CHC(CH2)O)(acac)2* → Rh(acac)2* + CH3C(O)CHC(CH2)O*", "values": "as above"}, {"step": "Rh(acac)2* → Rh(CH3C(O)CHC(CH2)O)(acac)* + H*", "values": "as above"}, {"step": "Rh(CH3C(O)CHC(CH2)O)(acac)* → Rh(acac)* + CH3C(O)CHC(CH2)O*", "values": "as above"}, {"step": "Rh(acac)* → Rh(CH3C(O)CHC(CH2)O)* + H*", "rev-vdW-DF2": [-0.53, 0.35, 9.9, 10.3, 10.6], "r²SCAN+rVV10": [-0.7, 0.29, 10.5, 10.8, 11.0], "optB88-vdW": [-0.42, 0.46, 8.8, 9.4, 9.8], "RPBE": [-0.15, 0.61, 7.1, 8.0, 8.7], "bonds_at_the_saddle": "C–H 1.40 Å", "log10_prefactor": 13.4}, {"step": "Rh(CH3C(O)CHC(CH2)O)* → Rh* + CH3C(O)CHC(CH2)O*", "rev-vdW-DF2": [0.39, 0.71, 5.3, 6.6, 7.6], "r²SCAN+rVV10": [0.37, 0.68, 5.6, 6.9, 7.8], "optB88-vdW": [0.41, 0.71, 5.3, 6.6, 7.6], "RPBE": [0.4, 0.77, 4.7, 6.2, 7.2], "bonds_at_the_saddle": "Rh–O 2.38 Å", "log10_prefactor": 12.9}, {"step": "CH3C(O)CHC(CH2)O* → CH2C(O)CHC(CH2)O* + H*", "times": "3", "values": "as above"}, {"step": "CH2C(O)CHC(CH2)O* → CH2C(O)CHC(CH)O* + H*", "times": "3", "values": "as above"}, {"step": "CH2C(O)CHC(CH)O* → CH2C(O)CHCO* + CH*", "times": "3", "values": "as above"}, {"step": "CH2C(O)CHCO* → CH2C(CH)O* + CO*", "times": "3", "values": "as above"}, {"step": "CH2C(CH)O* → CH2C(C)O* + H*", "times": "3", "values": "as above"}, {"step": "CH2C(C)O* → CH2CO* + C*", "times": "3", "values": "as above"}, {"step": "CH2CO* → CHCO* + H*", "times": "3", "rev-vdW-DF2": [-0.17, 0.5, 9.6, 10.3, 10.8], "r²SCAN+rVV10": [-0.14, 0.56, 8.9, 9.7, 10.3], "optB88-vdW": [-0.12, 0.55, 9.0, 9.8, 10.4], "RPBE": [-0.26, 0.4, 10.6, 11.2, 11.6], "bonds_at_the_saddle": "C–H 1.54 Å", "log10_prefactor": 14.7}, {"step": "CHCO* → CO* + CH*", "times": "3", "rev-vdW-DF2": [-1.19, 0.24, 11.0, 11.4, 11.7], "r²SCAN+rVV10": [-1.33, 0.2, 11.4, 11.8, 12.0], "optB88-vdW": [-1.13, 0.32, 10.1, 10.7, 11.0], "RPBE": [-1.11, 0.31, 10.2, 10.8, 11.1], "bonds_at_the_saddle": "C–C 1.59 Å", "log10_prefactor": 13.5}, {"step": "CO* → CO(g)", "times": "6", "rev-vdW-DF2": [2.1, 2.1, -5.7, -1.9, 0.7], "r²SCAN+rVV10": [2.3, 2.3, -7.8, -3.7, -0.8], "optB88-vdW": [2.0, 2.0, -4.6, -1.0, 1.5], "RPBE": [1.58, 1.58, -0.2, 2.7, 4.6], "log10_prefactor": 16.6}, {"step": "CH* → C* + H*", "times": "6", "rev-vdW-DF2": [0.28, 1.03, 3.5, 5.2, 6.4], "r²SCAN+rVV10": [0.17, 0.98, 3.9, 5.6, 6.8], "optB88-vdW": [0.35, 1.09, 2.8, 4.6, 5.9], "RPBE": [0.37, 1.1, 2.7, 4.5, 5.9], "bonds_at_the_saddle": "C–H 1.61 Å", "log10_prefactor": 14.2}, {"step": "2 H* → H2*, with no saddle by assumption", "times": "21/2", "note": "Many starts of H2* fell apart as they relaxed on the learned potential PET-MAD, so the simulation lets it split and rejoin with no saddle, beside any path that has one. DFT didn't test that.", "reaction_energy_eV": {"rev-vdW-DF2": 0.57, "r²SCAN+rVV10": 0.62, "optB88-vdW": 0.53, "RPBE": 0.53}}, {"step": "H2* → H2(g)", "times": "21/2", "rev-vdW-DF2": [0.47, 0.47, 9.4, 10.2, 10.7], "r²SCAN+rVV10": [0.65, 0.65, 7.4, 8.6, 9.3], "optB88-vdW": [0.39, 0.39, 10.3, 10.9, 11.3], "RPBE": [0.22, 0.22, 12.0, 12.3, 12.6], "log10_prefactor": 14.3}, {"step": "Rh* → Rh(s)", "values": "as above"}]}, "by_thermodynamics": {"about": "Each reactant's most favourable overall reaction by itself or with the film, whatever its rate, among the calculated solids and this network's gases, by rev-vdW-DF2's free energy at 300 °C.", "Rh(acac)3": {"reaction": "Rh(acac)3(g) → Rh(s) + 27/4 C(s) + 3 CO2(g) + 21/4 CH4(g)", "electronic energy, and free energy at 200, 300 and 400 °C with each gas at 1 bar, in eV": {"rev-vdW-DF2": [-4.12, -9.22, -10.18, -11.11], "r²SCAN+rVV10": [-3.84, -8.94, -9.89, -10.83], "optB88-vdW": [-4.01, -9.11, -10.07, -11.0], "RPBE": [-4.95, -10.05, -11.01, -11.94]}, "agreement": "The functionals agree on the sign at 300 °C, where they differ by up to 1.12 eV, or 11% of its mean size."}, "CH3CH(CH3)OH": {"reaction": "CH3CH(CH3)OH(g) → 1/2 C(s) + 1/2 CO2(g) + 2 CH4(g)", "electronic energy, and free energy at 200, 300 and 400 °C with each gas at 1 bar, in eV": {"rev-vdW-DF2": [-0.65, -1.7, -1.89, -2.07], "r²SCAN+rVV10": [-0.63, -1.68, -1.87, -2.05], "optB88-vdW": [-0.7, -1.75, -1.94, -2.12], "RPBE": [-0.94, -1.99, -2.18, -2.36]}, "agreement": "The functionals agree on the sign at 300 °C, where they differ by up to 0.31 eV, or 16% of its mean size."}}, "decomposition_in_the_gas": {"method": "Single points in Gaussian bases in our DFT code, on PBE0-D3(BJ) structures, for the single steps that a search with the learned potential OrbMol-v2 found likeliest. Saddles have transition-state theory's rates, and bonds that break without one a ceiling, from rejoining at every collision. The rates are for 10 Pa of the vapour in 100 Pa of N2, and are forward ones alone, so less is lost where the products rejoin. Surfaces, chains and routes of several steps aren't counted, and can be far faster. Against 5 measured rates of silanes' and aluminium alkyls' eliminations at high pressure, the rates were off by a mean factor of 18.1 in ωB97M-V, 19.8 in PBE0-D3(BJ) and 86.0 in r²SCAN-D4. As free-energy barriers, in ωB97M-V, 8 differences between them of over 0.2 eV (0.68 on average) were 29% off, and 100% had the right sign. So ωB97M-V missed our pass mark (tenfold, with differences under 50% off and 85% right in sign). No transition metal's rate was checked, nor the slowing at low pressure. These rates aren't in the simulation.", "Rh(acac)3": {"fastest_at_400_°C": "Rh(acac)3 → Rh(acac)2 + acac", "log10 of a ceiling on the calculated channels' forward rate per second at 200, 300 and 400 °C": {"ωB97M-V": [-8.3, -3.0, 0.8], "PBE0-D3(BJ)": [-8.3, -2.9, 0.8], "r²SCAN-D4": [-11.1, -5.8, -1.7], "ωB97M(2)": [-11.8, -5.9, -1.7]}}, "CH3CH(CH3)OH": {"fastest_at_400_°C": "CH3CH(CH3)OH → CH3CHCH2 + H2O", "log10 of the calculated channels' forward rate per second at 200, 300 and 400 °C": {"ωB97M-V": [-16.1, -10.9, -7.3], "PBE0-D3(BJ)": [-15.7, -10.5, -6.9], "r²SCAN-D4": [-14.0, -9.2, -5.6], "ωB97M(2)": [-16.6, -11.3, -7.6], "CCSD(T)": [-16.9, -11.6, -7.8]}}}}, "simulated_growth": {"about": "Simulated every 25 °C. Growth is the metal's atoms a nm² in the last cycle, and counts from 0.15. It's unlimited, as in chemical vapour deposition, if it's over 30 or if a dose of the precursor by itself still deposits over a quarter as much after 200 to 1,900 s of it, on the shared steps, which lack any traps or routes that this cycle's add. That deposit may then still be changing, by tenfold or more. What one reactant deposits otherwise is named at about that share, and etching is a net loss of the metal. Such rates assume an endless supply of gas. Self-limited growth needn't be saturated, since the cycle may clear the residues that stop a reactant by itself. A window is where growth is self-limited, the metal's share of the deposit is within 9 at.% of the film's, the precursor doesn't go on depositing with its residues, and no foreign solid is named. One is named only if it's favoured at the end of every dose (in unlimited growth, of the precursor's), among the elements and the incomplete set of compounds, nearly all binary, that were calculated. The face also has to hold over one atom a nm² of each of its foreign elements, even if only in whole ligands, so a solid may be favoured within a window too. Of several, the one that gains most for each of its atoms is named, though another may be more stable. All four functionals put every checked deposition from a halide, a carbonyl or RuO4 too far uphill, by about half of its enthalpy's mean size, so a lack of growth, or etching, may be false even where they agree.", "doubt": "The precursor's carbon has no sink in the model's main runs, so any that stays shuts the face, and limits the growth by assumption. A lack of deposition by the precursor alone, or a window's upper end, is therefore no sign that it's stable. In the other limit, if its carbon can also become graphite with no barrier, which may be too easy, the precursor alone first goes on depositing at 225 °C in rev-vdW-DF2. Only bare C atoms and chains become graphite, so any other fragments can jam the face, and delay that by over 100 K.", "rev-vdW-DF2": {"outcomes": {"50 to 650 °C": "no growth of Rh, with solid C favoured"}, "°C": [100, 150, 200, 250, 300, 350, 400], "Rh in a cycle": [0, 0, 0, 0, 0, 0, 0], "Rh from the precursor alone, with no sink for its carbon": [0, 0, 0, 0, 0, 0, 0], "Rh from the precursor alone, if its residues can form solids, and its carbon graphite, with no barrier": [0, 0, 0.063, 1.3, 15, 120, 770], "C left in broken ligands by its first dose": [8.2, 8.8, 8.0, 7.2, 6.6, 5.9, 5.2], "at_400_°C_where_the_cycles_give_no_growth": {"left_on_each_nm2": {"C2*": 5.0, "C*": 1.0}}}, "r²SCAN+rVV10": {"outcomes": {"50 to 650 °C": "no growth of Rh, with solid C favoured"}, "°C": [100, 150, 200, 250, 300, 350, 400], "Rh in a cycle": [0, 0, 0, 0, 0, 0, 0], "Rh from the precursor alone, with no sink for its carbon": [0, 0.0091, 0, 0, 0, 0, 0], "Rh from the precursor alone, if its residues can form solids, and its carbon graphite, with no barrier": [0, 0.02, 0.038, 0.66, 7.9, 73, 460], "C left in broken ligands by its first dose": [8.3, 8.5, 11, 7.8, 7.9, 7.7, 7.3], "at_400_°C_where_the_cycles_give_no_growth": {"left_on_each_nm2": {"C2*": 5.5, "C*": 0.7, "CHC*": 0.1}}}, "optB88-vdW": {"outcomes": {"50 to 650 °C": "no growth of Rh, with solid C favoured"}, "°C": [100, 150, 200, 250, 300, 350, 400], "Rh in a cycle": [0, 0, 0, 0, 0, 0, 0], "Rh from the precursor alone, with no sink for its carbon": [0.005, 0, 0, 0, 0, 0, 0], "Rh from the precursor alone, if its residues can form solids, and its carbon graphite, with no barrier": [0.0052, 0.014, 0.28, 5.0, 55, 430, 2500], "C left in broken ligands by its first dose": [8.8, 9.8, 8.0, 7.5, 7.0, 6.2, 5.3], "at_400_°C_where_the_cycles_give_no_growth": {"left_on_each_nm2": {"C2*": 4.4, "C*": 1.5}, "most_limiting_step": "C2H2* → C2H2(g), in the dose and purge of CH3CH(CH3)OH. Its barrier on the bare face is 2.71 eV. Made ten times faster both ways, it raises the growth a few cycles later from 9.6e-07 to 0.00026, the most of 29 tried that pile up no residue. Over the last 20 of 200 more cycles the mean growth is 0.00031 with that haste, and 9.6e-07 without."}}, "RPBE": {"outcomes": {"50 to 650 °C": "no growth of Rh"}, "°C": [100, 150, 200, 250, 300, 350, 400], "Rh in a cycle": [0, 0, 0, 0, 0, 0, 0], "Rh from the precursor alone, with no sink for its carbon": [0, 0, 0, 0, 0, 0, 0], "Rh from the precursor alone, if its residues can form solids, and its carbon graphite, with no barrier": [0, 0, 0, 0, 0, 0, 0], "C left in broken ligands by its first dose": [0, 0, 0, 0, 0, 0, 0], "at_400_°C_where_the_cycles_give_no_growth": {"left_on_each_nm2": {}}}, "rev-vdW-DF2, if every adsorbate crowds every other": {"50 to 650 °C": "no growth of Rh, with solid C favoured"}}, "one_simulated_cycle": {"about": "Cycle 100 of rev-vdW-DF2's simulation at 400 °C, on each nm². Only the largest amounts are given.", "doses": [{"dose": "Rh(acac)3", "gases_given_off_less_taken_up": {"H2(g)": 0.0085}, "left_after_its_purge": {"C2*": 5.0, "C*": 1.0}}, {"dose": "CH3CH(CH3)OH", "gases_given_off_less_taken_up": {"H2(g)": 0.069, "CH3CH(CH3)OH(g)": -0.05, "CH3C(CH3)O(g)": 0.027, "CO(g)": 0.012, "C2H2(g)": 0.012, "CH3C(CH2)OH(g)": 0.008}, "left_after_its_purge": {"C2*": 5.0, "C*": 1.0}}]}, "simulated_window_up_to_400_°C": {"rev-vdW-DF2": "none", "r²SCAN+rVV10": "none", "optB88-vdW": "none", "RPBE": "none", "agreement": "No functional has one.", "rev-vdW-DF2, if every adsorbate crowds every other": "none"}}